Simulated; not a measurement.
{"material": "amorphous SiO₂/largely crystalline HfO₂ with an oxide layer of 50% Ra and 50% Zr, at 10.9×10¹⁴ cations/cm²", "family": "thinner and thicker dipole layers between amorphous silica and largely crystalline hafnia", "design": {"dopant": "Ra", "codopant": "Zr", "share": 50, "cations": 12}, "added_cations_1e14_per_cm2": {"Ra": 5.44, "Zr": 5.44}, "method": "Learned potentials made this structure. NEP89 quenched the two films, and PET-MAD relaxed them, and then, with every mass set to 25 u, melted the middle of the stack at 5000 K, held it at 3200 K for 4.5 ps, cooled it to 1400 K in 9 ps and then to 100 K, and relaxed it. r²SCAN at 500 eV (PAW, Γ point, dipole correction) then relaxed it for up to 12 steps, towards 0.12 eV/Å. Atoms tagged 0 stayed where the potentials put them, and those tagged 2 moved as one body. The undoped stacks' and crystalline oxides' values were calculated beforehand in the DFT code, with the same PAW files. A threshold shift is the vacuum step of a blank, which is the same stack with a layer of HfO₂, less this stack's. The blank's layer has as many cations as this one. What HSE06 adds to the blank is taken from a blank with eight. No cell was tested for whether bonds still join the silica to the hafnia.", "check_against_measurements": "At this dose the method failed its check. With La, Al and Y, mean shifts from the blank were 0.37 V off, where predicting no shift gives 0.29, though the three came out in the measured order. From the stack with no layer, which wasn't the check's zero, they were 0.20 V off. The measured values were interpolated or scaled from other doses, and the other elements and quantities are unchecked at this one. No measured shift was compared for Ra. No measured shift was compared for Zr.", "limits": "There is no silicon channel, gate metal or fixed charge, and the layer was put at the interface by hand. The potentials have no explicit long-range electrostatics. PET-MAD's energies favour large dipoles more than r²SCAN's do, so it probably exaggerates differences between layers. The slab's free faces can set its gap. The melt's height is fixed by an assumed volume for each oxide, which the added thickness mostly repeats.", "note": "This is one small glass. Its step scatters from glass to glass by 0.6 to 1.2 V, depending on the layer, so only the mean of many is a prediction. A state's shares are as the DFT code divides it among the atoms, and another division would give other shares.", "zero_of_the_shifts": "The blank only adds HfO₂ to HfO₂, which should shift nothing, yet its vacuum step lies 0.41 ± 0.05 V from that of the stack with no layer, for an unknown cause. So the zero of these shifts is unsure by about that much, and those from the blank were mostly more negative than the measured ones.", "threshold_shift_of_all_cells_V": {"mean": -0.946, "standard_error": 0.072, "cells": 127, "mean_from_the_stack_with_no_layer": -0.534}, "r2SCAN": {"vacuum_step_hafnia_less_silica_eV": -0.159, "slab_gap_eV": 3.75, "highest_filled_state_shares": {"O": 0.92, "Si": 0.0, "Hf": 0.03, "Ra": 0.03, "Zr": 0.01}, "lowest_empty_state_shares": {"O": 0.44, "Si": 0.0, "Hf": 0.55, "Ra": 0.0, "Zr": 0.0}, "threshold_shift_V": -1.764, "largest_force_left_eV_per_angstrom": 0.041, "dopants": {"Ra": {"effective_coordination_number": 6.54, "oxygen_bond_angstrom": 2.827, "share_of_its_oxygens_on_Si": 0.24, "share_of_its_oxygens_on_Hf": 0.73}, "Zr": {"effective_coordination_number": 4.49, "oxygen_bond_angstrom": 2.026, "share_of_its_oxygens_on_Si": 0.48, "share_of_its_oxygens_on_Hf": 0.41}}, "Si_O_Si_bridges": 40, "oxygens_on_one_Si": 15, "O_O_bonds": 0}, "structure_from_the_learned_potentials": {"cell_angstrom": [10.5, 10.5, 31.0], "elements": "O O O O O O Si O Si Si Si O O O O O Si Si Si O O O O O O Si Si Si O O O Si O O O O Si O O O O Si O O O O Si Si O O Si Si O O Si O O O O O Si Si Si Si O O O Si O O O Si O O Hf O O Hf Hf Hf O O O Hf O O O O Hf O O O Hf O O Hf O O O O Hf O Hf O O Hf O O O O O O Hf Hf Hf O Hf Hf O O O Hf Hf O Hf O O O Hf O Hf O O O O O O O O Hf Hf O O Hf O O Ra O O Zr O O O O O Ra O Zr O O Zr Ra O O O O Zr Zr Ra O Zr Ra O Ra", "tags": "010001100100101110101101100111011110100001101111011100001100000110101010222211121121122122122121222111221222211122111111122211121211212121222211111111111111111111111111111111", "positions_angstrom": [[2.609, 7.785, 8.19], [5.678, 5.035, 12.113], [5.663, 5.964, 8.407], [4.306, 8.141, 6.241], [8.296, 1.01, 6.078], [6.925, 8.261, 11.453], [10.383, 3.744, 11.883], [8.242, 5.737, 7.402], [5.286, 4.387, 8.34], [9.492, 6.564, 12.878], [10.488, 8.053, 6.355], [6.395, 3.799, 7.331], [2.647, 0.988, 11.933], [2.153, 3.563, 5.621], [5.518, 3.77, 9.784], [0.923, 9.737, 9.57], [1.544, 6.002, 11.038], [8.825, 5.439, 5.915], [1.259, 8.226, 9.005], [3.838, 4.085, 7.678], [4.209, 1.25, 9.619], [5.776, 6.687, 14.041], [0.274, 1.742, 5.911], [6.5, 2.524, 11.877], [6.799, 10.36, 13.043], [6.728, 1.001, 6.408], [0.624, 3.317, 6.156], [4.548, 0.801, 16.278], [7.904, 6.779, 9.649], [9.063, 3.266, 12.606], [6.477, 1.127, 8.036], [5.482, 0.414, 9.118], [0.082, 5.514, 11.948], [6.252, 0.032, 10.512], [3.897, 3.045, 11.577], [6.797, 8.0, 7.426], [1.025, 3.614, 9.267], [1.538, 8.068, 5.838], [9.853, 0.628, 8.106], [2.889, 5.972, 6.166], [6.051, 10.086, 5.984], [6.579, 5.42, 13.448], [1.992, 2.388, 9.658], [4.785, 4.361, 5.262], [4.583, 8.978, 12.132], [2.763, 6.137, 12.014], [3.143, 1.844, 10.665], [9.898, 10.408, 9.562], [9.567, 6.902, 5.617], [10.247, 3.502, 10.28], [6.044, 9.563, 11.834], [8.262, 8.017, 10.604], [9.976, 4.324, 5.586], [4.895, 9.647, 8.306], [7.15, 6.618, 8.219], [6.222, 2.207, 5.424], [1.189, 7.433, 10.415], [8.793, 9.206, 9.665], [7.487, 4.775, 5.152], [0.604, 3.731, 7.71], [3.409, 4.463, 6.144], [5.507, 8.925, 6.988], [6.265, 3.812, 5.71], [5.441, 3.604, 11.374], [5.622, 10.119, 16.048], [0.049, 7.833, 8.007], [1.198, 3.315, 12.649], [2.859, 7.511, 6.606], [9.386, 7.764, 11.785], [9.984, 9.557, 6.006], [9.534, 0.759, 10.911], [9.77, 0.587, 6.499], [8.907, 3.572, 23.834], [1.914, 8.823, 23.84], [7.158, 10.237, 24.319], [3.658, 1.177, 25.848], [10.271, 5.23, 22.183], [5.096, 3.672, 15.717], [2.402, 1.84, 22.068], [5.409, 2.324, 25.422], [7.775, 1.156, 16.923], [8.553, 8.593, 20.822], [3.663, 8.868, 25.799], [0.043, 2.134, 19.286], [3.721, 4.048, 14.249], [1.911, 6.101, 24.031], [7.16, 6.428, 25.843], [0.043, 10.347, 22.07], [7.159, 4.986, 24.318], [1.91, 3.573, 23.836], [7.267, 5.15, 22.199], [5.412, 3.57, 23.835], [3.659, 10.236, 24.322], [8.592, 3.2, 19.244], [8.909, 8.821, 23.837], [9.187, 7.023, 21.846], [0.161, 6.427, 25.845], [5.408, 0.849, 24.033], [7.16, 1.178, 25.844], [6.063, 4.011, 19.733], [9.892, 7.595, 16.397], [0.412, 7.586, 20.978], [8.908, 2.324, 25.419], [3.661, 3.619, 25.793], [7.083, 10.41, 22.233], [1.912, 7.572, 25.423], [1.91, 0.851, 24.032], [0.159, 1.179, 25.846], [3.661, 6.426, 25.844], [8.706, 6.073, 17.22], [9.053, 0.581, 19.837], [4.288, 2.303, 21.551], [0.16, 10.238, 24.322], [3.66, 4.986, 24.317], [8.775, 0.954, 21.796], [0.56, 9.275, 15.964], [7.299, 5.392, 18.52], [5.31, 0.325, 21.353], [5.934, 6.695, 18.488], [4.979, 9.156, 20.487], [3.38, 0.076, 22.21], [5.41, 7.573, 25.419], [1.91, 2.324, 25.421], [0.159, 8.869, 25.797], [5.625, 3.888, 21.709], [10.128, 2.478, 21.459], [0.52, 4.166, 19.219], [8.91, 0.848, 24.031], [10.31, 9.363, 20.05], [5.408, 8.821, 23.834], [6.946, 2.274, 18.404], [7.423, 2.554, 21.753], [5.41, 6.098, 24.029], [8.754, 5.87, 20.131], [7.157, 8.87, 25.794], [0.332, 2.188, 17.272], [7.16, 3.621, 25.795], [3.23, 0.161, 16.937], [0.157, 3.62, 25.792], [0.159, 4.988, 24.318], [8.91, 7.573, 25.422], [8.91, 6.1, 24.031], [0.882, 6.335, 16.996], [8.85, 4.022, 21.293], [8.26, 8.801, 15.919], [6.848, 3.929, 17.15], [1.12, 9.623, 13.218], [3.99, 4.969, 22.101], [1.86, 1.974, 20.259], [8.129, 1.449, 12.28], [4.4, 1.671, 14.895], [2.349, 6.425, 19.311], [4.125, 4.892, 16.797], [1.618, 1.319, 14.816], [10.088, 6.963, 14.287], [9.348, 3.673, 15.658], [8.096, 5.798, 12.975], [0.433, 6.155, 18.993], [8.78, 1.051, 14.113], [5.073, 2.068, 17.209], [2.8, 2.448, 13.614], [3.448, 7.378, 16.951], [6.671, 4.208, 14.492], [0.836, 0.092, 18.757], [10.031, 8.14, 18.438], [1.732, 4.984, 9.814], [4.102, 7.236, 13.062], [7.521, 10.442, 15.31], [3.315, 3.87, 18.963], [2.974, 7.984, 14.33], [1.25, 0.455, 16.734], [6.914, 9.017, 18.748], [6.009, 1.039, 19.625], [3.23, 7.508, 21.542]]}, "structure_after_r2SCAN": {"cell_angstrom": [10.5, 10.5, 31.0], "elements": "O O O O O O Si O Si Si Si O O O O O Si Si Si O O O O O O Si Si Si O O O Si O O O O Si O O O O Si O O O O Si Si O O Si Si O O Si O O O O O Si Si Si Si O O O Si O O O Si O O Hf O O Hf Hf Hf O O O Hf O O O O Hf O O O Hf O O Hf O O O O Hf O Hf O O Hf O O O O O O Hf Hf Hf O Hf Hf O O O Hf Hf O Hf O O O Hf O Hf O O O O O O O O Hf Hf O O Hf O O Ra O O Zr O O O O O Ra O Zr O O Zr Ra O O O O Zr Zr Ra O Zr Ra O Ra", "tags": "010001100100101110101101100111011110100001101111011100001100000110101010222211121121122122122121222111221222211122111111122211121211212121222211111111111111111111111111111111", "positions_angstrom": [[2.609, 7.785, 8.19], [5.647, 5.076, 11.995], [5.663, 5.964, 8.407], [4.306, 8.141, 6.241], [8.296, 1.01, 6.078], [6.902, 8.299, 11.373], [10.348, 3.735, 11.794], [8.242, 5.737, 7.402], [5.286, 4.387, 8.34], [9.475, 6.564, 12.739], [10.488, 8.053, 6.355], [6.395, 3.799, 7.331], [2.685, 0.943, 11.816], [2.153, 3.563, 5.621], [5.582, 3.734, 9.743], [0.916, 9.724, 9.562], [1.546, 5.955, 11.0], [8.825, 5.439, 5.915], [1.258, 8.216, 9.014], [3.838, 4.085, 7.678], [4.173, 1.292, 9.483], [5.793, 6.716, 13.946], [0.274, 1.742, 5.911], [6.413, 2.52, 11.897], [6.765, 10.375, 12.971], [6.728, 1.001, 6.408], [0.624, 3.317, 6.156], [4.532, 0.737, 16.096], [7.911, 6.781, 9.63], [9.026, 3.302, 12.53], [6.477, 1.127, 8.036], [5.46, 0.434, 9.097], [0.052, 5.506, 11.833], [6.218, 0.08, 10.482], [3.84, 3.086, 11.417], [6.797, 8.0, 7.426], [0.992, 3.592, 9.257], [1.538, 8.068, 5.838], [9.853, 0.628, 8.106], [2.889, 5.972, 6.166], [6.051, 10.086, 5.984], [6.573, 5.447, 13.326], [1.922, 2.334, 9.593], [4.785, 4.361, 5.262], [4.541, 8.986, 12.027], [2.772, 6.055, 11.954], [3.12, 1.84, 10.569], [9.896, 10.402, 9.554], [9.567, 6.902, 5.617], [10.17, 3.504, 10.192], [5.999, 9.581, 11.783], [8.246, 8.053, 10.552], [9.976, 4.324, 5.586], [4.895, 9.647, 8.306], [7.15, 6.618, 8.219], [6.222, 2.207, 5.424], [1.215, 7.409, 10.404], [8.76, 9.229, 9.583], [7.487, 4.775, 5.152], [0.604, 3.731, 7.71], [3.409, 4.463, 6.144], [5.507, 8.925, 6.988], [6.265, 3.812, 5.71], [5.4, 3.61, 11.337], [5.62, 10.06, 15.909], [0.049, 7.833, 8.007], [1.199, 3.301, 12.467], [2.859, 7.511, 6.606], [9.395, 7.812, 11.694], [9.984, 9.557, 6.006], [9.548, 0.752, 10.889], [9.77, 0.587, 6.499], [8.858, 3.431, 23.525], [1.865, 8.682, 23.532], [7.109, 10.096, 24.011], [3.609, 1.036, 25.539], [10.217, 5.125, 21.901], [5.11, 3.617, 15.543], [2.364, 1.687, 21.765], [5.36, 2.183, 25.113], [7.775, 1.108, 16.73], [8.549, 8.54, 20.599], [3.614, 8.727, 25.49], [0.017, 2.053, 19.04], [3.75, 3.97, 14.041], [1.862, 5.96, 23.723], [7.111, 6.287, 25.535], [0.035, 10.275, 21.802], [7.11, 4.846, 24.009], [1.861, 3.432, 23.528], [7.21, 5.026, 21.908], [5.364, 3.429, 23.526], [3.61, 10.095, 24.014], [8.588, 3.103, 18.976], [8.86, 8.68, 23.529], [9.118, 6.93, 21.565], [0.112, 6.287, 25.537], [5.359, 0.709, 23.725], [7.111, 1.037, 25.535], [6.053, 3.928, 19.444], [9.904, 7.54, 16.207], [0.368, 7.479, 20.733], [8.86, 2.184, 25.11], [3.612, 3.478, 25.484], [7.029, 10.298, 21.944], [1.863, 7.431, 25.115], [1.861, 0.71, 23.724], [0.11, 1.038, 25.537], [3.612, 6.285, 25.535], [8.639, 6.04, 16.92], [9.053, 0.481, 19.563], [4.245, 2.162, 21.245], [0.111, 10.097, 24.013], [3.611, 4.846, 24.009], [8.711, 0.85, 21.502], [0.517, 9.245, 15.737], [7.274, 5.352, 18.226], [5.257, 0.165, 21.036], [5.94, 6.653, 18.162], [4.95, 9.039, 20.142], [3.331, -0.079, 21.903], [5.361, 7.432, 25.111], [1.861, 2.183, 25.113], [0.11, 8.728, 25.488], [5.582, 3.743, 21.405], [10.083, 2.372, 21.204], [0.467, 4.118, 19.065], [8.86, 0.707, 23.722], [10.314, 9.274, 19.831], [5.359, 8.681, 23.526], [6.907, 2.224, 18.191], [7.395, 2.451, 21.45], [5.361, 5.958, 23.72], [8.685, 5.801, 19.86], [7.108, 8.729, 25.485], [0.336, 2.122, 17.065], [7.111, 3.48, 25.487], [3.212, 0.076, 16.721], [0.108, 3.479, 25.484], [0.11, 4.847, 24.01], [8.861, 7.432, 25.114], [8.862, 5.959, 23.723], [0.834, 6.262, 16.793], [8.826, 3.926, 20.989], [8.25, 8.749, 15.692], [6.857, 3.851, 16.892], [1.067, 9.566, 13.094], [3.955, 4.822, 21.795], [1.849, 1.905, 19.97], [8.103, 1.478, 12.215], [4.395, 1.575, 14.693], [2.323, 6.388, 19.081], [4.142, 4.835, 16.569], [1.6, 1.302, 14.654], [10.127, 6.929, 14.116], [9.312, 3.651, 15.521], [8.064, 5.838, 12.781], [0.433, 6.097, 18.794], [8.787, 1.049, 13.978], [5.022, 2.02, 17.023], [2.794, 2.379, 13.478], [3.541, 7.384, 16.846], [6.682, 4.211, 14.316], [0.849, -0.002, 18.55], [9.983, 8.078, 18.211], [1.721, 4.956, 9.758], [4.107, 7.21, 12.957], [7.504, 10.395, 15.148], [3.267, 3.881, 18.793], [2.977, 7.947, 14.197], [1.239, 0.388, 16.541], [6.996, 8.989, 18.422], [6.033, 0.927, 19.378], [3.229, 7.428, 21.321]]}, "run_times": ["melt and quench of 2 cells with the learned potential PET-MAD, 64 runs (174 atoms): 2,303 to 6,166 s each on 4 vCPUs (AMD EPYC, Intel Xeon).", "r²SCAN relaxation, 127 runs (174 atoms): 258 to 2,136 s each on 16 vCPUs (AMD EPYC, Intel Xeon).", "HSE06 single point, 4 runs (174 atoms): 678 to 1,135 s each on 16 vCPUs (AMD EPYC)."]}